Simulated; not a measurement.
{"material": "amorphous Ga₆₈In₂₅Zn₇ oxide", "family": "amorphous oxide semiconductors", "design": {"base": "Ga", "second": "Zn", "second_percent": 7, "third": "In", "third_percent": 25, "fourth": null, "fourth_percent": 0}, "nominal_atomic_percent": {"Ga": 27.59, "In": 10.14, "O": 59.43, "Zn": 2.84}, "method": "One cell of this glass, which learned potentials quenched from the melt and DFT then relaxed. One cell's values scatter about the glass's. Springs kept the hot anions from pairing. So fast a quench leaves more disorder than a real glass has, and the composition may really crystallise or unmix. VASP then calculated the cells in r²SCAN+rVV10 at one k-point, without spin. A cell counts as relaxed if no force is over 0.15 eV/Å. A learned potential proposes how the ions follow a strain or a field, and directions in which it slides are pinned. That can leave one cell's modulus a fifth too high. The moduli are Voigt's averages, an upper bound. Neighbours are counted within 1.32 times the cation's usual distance to its three nearest anions, and their means are over the cations. The mean bond length averages each kind of bond's median. The formation energy is from the elements' crystals and molecules, whose runs had their own cutoff and k-meshes, with no correction. The electrons' responses are plain r²SCAN's. ε∞ is from our DFT code, by perturbation theory on a 3×3×3 mesh, with the cells as VASP had relaxed them. The ions' part of κ is VASP's, with Born charges from a finite field at one k-point. The spectrum is VASP's, of independent electrons on a 3×3×3 mesh, with the empty bands raised by HSE06's shift. Tauc's line is fitted where α is 30,000 to 200,000 per cm, and no gap is given where it ends well below the cells' lowest transitions. The index is at 633 nm, from our DFT code's ε∞, with that spectrum's dispersion.", "check_against_measurements": {"summary": "Against measurements on dense films and bulk glasses of oxides and oxynitrides, this method's mean error, and its root-mean-square error in a change, were: density 1% low and 5% (45 cases); Young's modulus 18% low and 21% (29 cases); index 1% high and 3% (34 cases); dielectric constant κ 3% low and 37% (76 cases); Tauc gap 13% low and 23% (31 cases, and 1 with no value). Over amorphous materials of all sorts, they were 1% high and 2% for 50 bond lengths, and 1% high and 13% for 53 coordination numbers. No formation energy or thermal conductivity was compared. Those cases had ε∞ from VASP's finite field at one k-point, so the index and κ with our DFT code's ε∞ haven't been compared with measurements.", "properties": {"density": {"bar": "met", "least_change_taken_as_resolved": "12%"}, "Young's modulus": {"bar": "missed, with an error in a change of 21% (23% among films), against a bar of 11% and 64% for predicting no change", "least_change_taken_as_resolved": "26%"}, "refractive index": {"bar": "missed, with an error in a change of 4.1% among films, against a bar of 3.5% and 19% for predicting no change", "least_change_taken_as_resolved": "7%"}, "dielectric constant κ": {"bar": "missed, with an error in a change of 37% (45% among films), against a bar of 15% and 90% for predicting no change", "least_change_taken_as_resolved": "57%"}, "mean bond length": {"bar": "missed, with an error in a change of 2.7% among films, against a bar of 2% and 22% for predicting no change", "least_change_taken_as_resolved": "4%"}, "mean coordination number": {"bar": "missed, with an error in a change of 13% (15% among films), against a bar of 10% and 69% for predicting no change", "least_change_taken_as_resolved": "17%"}}}, "atoms_in_the_cell": {"Ga": 28, "In": 10, "O": 60, "Zn": 3}, "density_g_per_cm3": 5.447, "youngs_modulus_gpa": 98.735, "mean_coordination": 4.488, "mean_bond_length_angstrom": 1.95, "formation_energy_ev_per_atom": -1.904, "static_dielectric_constant": 10.832, "refractive_index": 1.967, "bulk_modulus_gpa": 84.961, "shear_modulus_gpa": 37.791, "electronic_dielectric_constant": 3.722, "hse06_gap_between_levels_at_gamma_ev": 2.972, "failures": [], "structure_from_the_learned_potential": {"cubic_cell_side_angstrom": 10.943, "positions_angstrom": {"Ga": [[10.296, 3.096, 2.819], [7.628, 0.945, 8.834], [2.352, 4.98, 9.646], [7.677, 2.621, 0.596], [10.455, 10.279, 6.719], [6.812, 4.12, 8.726], [0.718, 3.72, 7.273], [1.409, 8.555, 5.578], [1.811, 1.344, 1.595], [7.512, 7.342, 4.621], [8.792, 8.816, 1.863], [4.931, 1.018, 4.556], [8.234, 1.581, 5.482], [4.989, 1.408, 1.562], [6.886, 7.311, 8.181], [9.369, 9.222, 9.504], [2.395, 5.668, 6.194], [2.869, 0.411, 6.296], [7.257, 6.192, 10.783], [3.172, 10.277, 0.008], [4.759, 4.168, 0.362], [5.646, 5.972, 2.701], [10.612, 0.077, 3.755], [2.192, 9.18, 2.975], [8.985, 4.699, 5.536], [5.714, 9.231, 2.927], [7.855, 0.724, 2.861], [2.028, 8.03, 8.801]], "In": [[9.988, 6.906, 7.316], [5.742, 4.318, 5.887], [4.48, 7.936, 5.782], [10.464, 6.408, 10.653], [3.635, 7.252, 0.894], [1.11, 0.68, 8.961], [6.323, 9.723, 10.583], [4.43, 1.877, 8.954], [0.9, 5.991, 3.096], [2.673, 3.027, 3.997]], "O": [[6.751, 5.56, 7.574], [4.946, 0.008, 2.873], [9.413, 3.108, 1.045], [0.12, 2.508, 8.478], [10.342, 10.488, 8.533], [2.258, 10.441, 1.612], [9.223, 10.435, 2.663], [4.456, 9.056, 0.282], [1.307, 6.651, 5.017], [1.871, 5.087, 7.901], [4.797, 2.933, 4.585], [5.856, 0.229, 8.932], [7.145, 5.819, 1.611], [4.219, 5.343, 1.646], [10.563, 8.536, 6.195], [7.804, 3.358, 5.952], [4.835, 7.643, 2.633], [6.248, 8.684, 4.653], [2.549, 7.748, 7.048], [3.345, 2.263, 2.067], [6.993, 9.241, 1.605], [9.527, 8.397, 0.217], [7.042, 0.966, 1.247], [6.012, 4.933, 10.184], [0.792, 4.748, 10.526], [4.172, 5.828, 5.762], [6.496, 5.717, 4.288], [0.478, 1.488, 2.881], [5.598, 3.108, 7.752], [3.07, 8.913, 4.607], [8.532, 6.486, 5.831], [2.881, 6.765, 9.949], [1.424, 10.307, 6.633], [8.703, 5.627, 9.852], [10.229, 4.851, 6.912], [1.985, 7.575, 2.084], [7.829, 0.568, 7.066], [1.148, 3.953, 2.814], [3.551, 3.631, 10.053], [6.875, 0.741, 4.452], [2.765, 1.397, 7.877], [5.908, 3.061, 1.228], [5.758, 8.456, 7.321], [2.892, 1.058, 4.599], [8.663, 7.636, 3.247], [4.203, 0.873, 10.872], [8.905, 2.061, 3.623], [0.219, 7.566, 9.0], [7.684, 2.635, 9.633], [8.161, 10.555, 10.002], [4.676, 10.931, 6.107], [1.785, 3.869, 5.723], [9.92, 0.532, 5.442], [9.71, 4.635, 3.848], [6.526, 7.673, 9.987], [1.057, 1.504, 10.889], [10.402, 6.228, 1.708], [0.663, 9.503, 3.921], [2.172, 9.77, 9.515], [8.546, 8.171, 8.194]], "Zn": [[6.221, 10.323, 7.046], [10.82, 3.057, 10.484], [8.791, 5.763, 2.572]]}}, "structure_relaxed_by_dft": {"cubic_cell_side_angstrom": 10.907, "positions_angstrom": {"Ga": [[10.273, 3.103, 2.792], [7.649, 0.919, 8.807], [2.355, 4.95, 9.619], [7.653, 2.608, 0.596], [10.369, 10.263, 6.7], [6.824, 4.115, 8.702], [0.724, 3.693, 7.243], [1.382, 8.548, 5.555], [1.809, 1.37, 1.564], [7.504, 7.325, 4.624], [8.793, 8.764, 1.877], [4.911, 1.018, 4.534], [8.211, 1.578, 5.448], [4.982, 1.394, 1.549], [6.851, 7.298, 8.157], [9.357, 9.179, 9.489], [2.378, 5.666, 6.171], [2.85, 0.416, 6.264], [7.222, 6.17, 10.75], [3.164, 10.242, 0.004], [4.728, 4.128, 0.379], [5.612, 5.928, 2.724], [10.597, 0.089, 3.732], [2.205, 9.166, 2.963], [8.958, 4.679, 5.533], [5.693, 9.198, 2.936], [7.825, 0.703, 2.832], [2.026, 7.996, 8.775]], "In": [[9.957, 6.887, 7.299], [5.718, 4.306, 5.88], [4.461, 7.913, 5.761], [10.421, 6.364, 10.609], [3.628, 7.219, 0.909], [1.112, 0.672, 8.912], [6.315, 9.707, 10.577], [4.436, 1.857, 8.9], [0.869, 5.991, 3.093], [2.675, 3.036, 3.966]], "O": [[6.694, 5.551, 7.543], [4.905, 10.905, 2.859], [9.389, 3.103, 1.027], [0.083, 2.474, 8.425], [10.3, 10.466, 8.52], [2.242, 10.425, 1.601], [9.219, 10.41, 2.627], [4.453, 9.027, 0.318], [1.275, 6.648, 5.003], [1.869, 5.067, 7.874], [4.791, 2.935, 4.559], [5.866, 0.222, 8.903], [7.106, 5.821, 1.62], [4.184, 5.308, 1.664], [10.49, 8.52, 6.168], [7.772, 3.34, 5.943], [4.802, 7.606, 2.666], [6.239, 8.666, 4.665], [2.53, 7.709, 7.016], [3.353, 2.286, 2.035], [6.988, 9.189, 1.629], [9.51, 8.335, 0.227], [6.994, 0.931, 1.212], [5.975, 4.908, 10.157], [0.773, 4.712, 10.466], [4.157, 5.808, 5.706], [6.505, 5.677, 4.29], [0.489, 1.509, 2.867], [5.593, 3.1, 7.725], [3.069, 8.914, 4.603], [8.495, 6.458, 5.849], [2.873, 6.739, 9.93], [1.395, 10.286, 6.617], [8.656, 5.583, 9.786], [10.2, 4.831, 6.907], [1.963, 7.556, 2.073], [7.852, 0.529, 7.032], [1.165, 3.963, 2.781], [3.537, 3.587, 10.013], [6.849, 0.716, 4.431], [2.749, 1.427, 7.836], [5.912, 3.06, 1.259], [5.701, 8.436, 7.317], [2.87, 1.06, 4.558], [8.693, 7.603, 3.281], [4.195, 0.873, 10.816], [8.846, 2.079, 3.575], [0.207, 7.556, 8.98], [7.683, 2.62, 9.6], [8.164, 10.519, 10.014], [4.665, 0.01, 6.104], [1.779, 3.856, 5.685], [9.912, 0.579, 5.41], [9.704, 4.624, 3.851], [6.501, 7.663, 9.969], [1.031, 1.498, 10.833], [10.344, 6.168, 1.691], [0.66, 9.465, 3.903], [2.177, 9.737, 9.465], [8.509, 8.166, 8.162]], "Zn": [[6.216, 10.283, 7.017], [10.742, 3.036, 10.41], [8.739, 5.718, 2.582]]}}, "run_times": ["r²SCAN response to a field in our DFT code, 4 runs (99 to 101 atoms): 26 to 32 s each on one H100."]}